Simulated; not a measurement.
{"reaction": "Zr(NHMe)(NMe2)3 → ZrH(NMe2)3 + HN=CH2", "what": "β-Hydride elimination from NHMe in tris(dimethylamido)(methylamido)zirconium, in the gas", "ligands": {"NHMe": "methylamido", "NMe2": "dimethylamido"}, "about": "Each species is calculated as one uncharged molecule in vacuum, in its lowest form found, whatever its form in a real solid, liquid or vapour. Molecules are chosen to fill series, and some have never been made.", "series": ["β-Hydride elimination from NHMe in M(NHMe)(NMe2)3, in the gas", "β-Hydride elimination from X in Zr(NMe2)3X, in the gas", "β-Hydride elimination from NHMe in Zr(NHMe)Z3, in the gas"], "method": {"program": "The DFT code, in Gaussian basis sets, with all electrons and scalar relativity (X2C).", "structures": "Shapes, conformers and spins were searched with the learned potential OrbMol-v2. The lowest few of each spin were then relaxed in PBE0-D3(BJ), which also gave the harmonic vibrations. That used x2c-TZVPPall on C and H, and the energies' basis on other atoms.", "energies": "Single points on those structures, each with a search for lower electronic states, in x2c-TZVPPall (quadruple zeta from K on) with added diffuse functions, and with no counterpoise correction. Open shells are unrestricted, and so is a singlet where that lowers it. Each species has the spin that is lowest in ωB97M-V, which is the main method. ωB97M(2) is a double hybrid.", "CCSD(T)": "On restricted Hartree–Fock orbitals, in x2c-TZVPPall, plus MP2's change on going to x2c-QZVPPall with added diffuse functions. Hf to Hg instead have cc-pwCVTZ-PP and cc-pwCVQZ-PP, with core potentials. The valence is correlated, with any shells just under it, and the rest is frozen. It isn't extrapolated to a complete basis.", "thermal_terms": "An ideal gas at 1 bar, of rigid rotors with PBE0-D3(BJ)'s unscaled harmonic vibrations. The entropy of modes under about 100 cm⁻¹ is damped by Grimme's formula. Only one conformer counts, so entropies and free energies of floppy molecules are rough. All the methods share these terms, and the spin–orbit shift.", "charges_and_bond_orders": "Intrinsic charges and spin populations come from the DFT code's own form of intrinsic atomic orbitals, and bond orders are Wiberg–Mayer indices in similar orbitals.", "spin_orbit_coupling": "Its shift is that of self-consistent two-component PBE0, in a triple-zeta basis with spin–orbit core potentials on heavy atoms. A light degenerate radical has its first-order lowering instead, and a free F, Cl or Br atom has its hydride's shift plus that lowering (an atom's from the DFT code's built-in PBE atom)."}, "check_against_measurements": "This kind of step is unchecked, as the check had no such case. On 16 measured enthalpies of reductive elimination (of H2, CH4, SiH4 or a halogen, mostly from groups 13 and 14), ωB97M-V is off by a mean of 11 kJ/mol (3.7%), and passes the marks that were set beforehand.", "check_of_the_search": "Of 139 random reactions that were searched again, with 2.5 times the effort and other random starts, 0 of 263 species and 2 of 32 saddles came out over 4 kJ/mol lower. The largest fall in a barrier was 41 kJ/mol (13%). The reaction enthalpies moved by a mean of 0.1 kJ/mol (0.04%). That leaves out 1 whose repeat hadn't ended.", "products_less_reactants": {"enthalpy_at_298_K_kJ_per_mol": {"ωB97M-V": 192.8, "PBE0-D3(BJ)": 207.6, "r²SCAN-D4": 202.0, "ωB97M(2)": 194.7, "CCSD(T)": 190.8}, "agreement": "The 5 values agree on its sign. They span 17 kJ/mol, or 9% of ωB97M-V's.", "its_parts_kJ_per_mol": {"ωB97M-V electronic energy": 210.2, "spin–orbit shift": 0.0, "PBE0-D3(BJ) zero-point energy": -17.5, "heating to 298 K": 0.1}, "PBE0-D3(BJ)_entropy_at_298_K_J_per_mol_K": 143, "ωB97M-V_Gibbs_energy_at_1_bar_kJ_per_mol": {"298 K": 150, "500 K": 119, "700 K": 87}, "D3(BJ)_dispersion's_part_of_PBE0's_value_kJ_per_mol": 11.9}, "barrier": {"path": "One step, in the reactant's spin, in which a hydrogen moves from the ligand's β carbon to the centre, through a four-membered ring. No other mechanism was searched, and one may be faster.", "search": "It's the lowest found in 40 tries with the learned potential OrbMol-v2, refined in PBE0-D3(BJ). It was followed downhill to both sides in PBE0-D3(BJ) too.", "check_against_measurements": "This reaction counts as unchecked, as the check had too few cases like it. A check on 9 measured activation energies (of β-hydride elimination from alkyls of B, Al and Ga, and of the decay of SiH4, Si2H6 and GeH4) missed its marks, as only 5 gave a saddle in PBE0. With ωB97M-V added for such saddles, 9 of the same cases give one, and ωB97M-V is off by a mean of 10 kJ/mol (6.3%), and most on Si2H6, whose saddle lies under its products. Its changes between like molecules are 83% off, and too few are clear for a verdict.", "notes": ["In enthalpy the saddle lies below the separate products, so parting those takes more than this barrier."], "from_the_separate_reactants_to_the_saddle_without_tunnelling": {"enthalpy_at_298_K_kJ_per_mol": {"ωB97M-V": 169.8, "PBE0-D3(BJ)": 181.8, "r²SCAN-D4": 175.3, "ωB97M(2)": 172.0, "CCSD(T)": 168.5}, "agreement": "The 5 values agree on its sign. They span 13 kJ/mol, or 8% of ωB97M-V's.", "its_parts_kJ_per_mol": {"ωB97M-V electronic energy": 183.9, "spin–orbit shift": 0.0, "PBE0-D3(BJ) zero-point energy": -11.8, "heating to 298 K": -2.3}, "PBE0-D3(BJ)_entropy_at_298_K_J_per_mol_K": -19, "ωB97M-V_Gibbs_energy_at_1_bar_kJ_per_mol": {"298 K": 176, "500 K": 178, "700 K": 181}, "D3(BJ)_dispersion's_part_of_PBE0's_value_kJ_per_mol": -4.1}, "saddle_in_PBE0-D3(BJ)": {"imaginary_wavenumber_cm⁻¹": 147, "breaking": [{"bond": "C–H", "length_Å": 2.428, "order": 0.06}, {"bond": "Zr–N", "length_Å": 2.532, "order": 0.22}], "forming": [{"bond": "Zr–H", "length_Å": 1.927, "order": 0.71}], "moving_hydrogen's_intrinsic_charge_e": -0.38, "centre's_intrinsic_charge_e": 1.27, "atoms_Å": "Zr 0.000 0.000 0.000; C 2.772 -0.694 -0.865; N 2.473 0.426 -0.340; H 0.722 -1.781 -0.148; H 3.523 -1.378 -0.466; H 2.285 -0.987 -1.791; H 2.990 0.606 0.516; C -2.425 -1.842 -0.209; N -1.830 -0.756 0.530; C -2.633 -0.406 1.674; H -2.583 -2.724 0.429; H -1.779 -2.161 -1.031; H -3.403 -1.565 -0.631; H -3.642 -0.085 1.374; H -2.759 -1.257 2.360; H -2.174 0.414 2.228; C 0.720 0.341 2.809; N 0.416 1.136 1.650; C 0.645 2.538 1.835; H 1.766 0.450 3.137; H 0.081 0.596 3.667; H 0.558 -0.727 2.601; H 0.407 3.091 0.923; H 1.694 2.760 2.093; H 0.024 2.952 2.643; C 0.430 1.993 -2.329; N -0.299 0.845 -1.849; C -1.379 0.510 -2.743; H 0.892 1.799 -3.309; H -0.228 2.866 -2.453; H 1.232 2.265 -1.641; H -2.086 1.345 -2.857; H -1.007 0.265 -3.749; H -1.944 -0.349 -2.380"}}, "rates": {"method": "Transition-state theory for this one path, with no tunnelling or recrossing. It's capped where the step or its reverse would outrun the collisions of hard spheres 5 Å across. It's the forward rate alone, in the high-pressure limit, so a small molecule at a reactor's pressure can be far slower, and a surface far faster. The rates aren't checked against measurements, and an error of 10 kJ/mol changes one 8-fold at 300 °C. The methods share their entropies, whose error can be tenfold too, and isn't in the spread.", "200 °C": {"log10_of_the_rate_per_s": {"ωB97M-V": -6.7, "PBE0-D3(BJ)": -8.0, "r²SCAN-D4": -7.3, "ωB97M(2)": -6.9, "CCSD(T)": -6.5}, "spread_across_methods_in_powers_of_ten": 1.5, "in_ωB97M-V": {"set_by": "the saddle", "ΔH_kJ_per_mol": 169, "log10_of_the_prefactor_of_exp(−ΔH/RT)_per_s": 12.0}}, "300 °C": {"log10_of_the_rate_per_s": {"ωB97M-V": -3.3, "PBE0-D3(BJ)": -4.4, "r²SCAN-D4": -3.8, "ωB97M(2)": -3.5, "CCSD(T)": -3.2}, "spread_across_methods_in_powers_of_ten": 1.2, "in_ωB97M-V": {"set_by": "the saddle", "ΔH_kJ_per_mol": 169, "log10_of_the_prefactor_of_exp(−ΔH/RT)_per_s": 12.1}}, "400 °C": {"log10_of_the_rate_per_s": {"ωB97M-V": -0.9, "PBE0-D3(BJ)": -1.8, "r²SCAN-D4": -1.3, "ωB97M(2)": -1.1, "CCSD(T)": -0.8}, "spread_across_methods_in_powers_of_ten": 1.0, "in_ωB97M-V": {"set_by": "the saddle", "ΔH_kJ_per_mol": 169, "log10_of_the_prefactor_of_exp(−ΔH/RT)_per_s": 12.2}}}, "species": [{"species": "Zr(NHMe)(NMe2)3", "name": "tris(dimethylamido)(methylamido)zirconium", "formula": "C7H22N4Zr", "spin": "singlet", "starts_relaxed": {"by the learned potential": 32, "by DFT, until clearly higher": 2}, "in_PBE0-D3(BJ)": {"bonds_to_the_centre": [{"ligand": "NHMe", "count": 1, "distances_Å": {"Zr–N": 2.052}, "bond_order": 0.99, "relaxed_force_constant_N_per_m": 277, "ligand's_intrinsic_charge_e": -0.35}, {"ligand": "NMe2", "count": 1, "distances_Å": {"Zr–N": 2.058}, "bond_order": 0.91, "relaxed_force_constant_N_per_m": 264, "ligand's_intrinsic_charge_e": -0.37}, {"ligand": "NMe2", "count": 2, "distances_Å": {"Zr–N": 2.044}, "bond_order": 0.96, "relaxed_force_constant_N_per_m": 274, "ligand's_intrinsic_charge_e": -0.33}], "angles_degrees": {"N–Zr–N": [108, 110, 111]}, "centre's_charge_e": {"intrinsic": 1.4, "Bader": 2.4}, "dipole_moment_D": 0.4, "highest_filled_level_eV": -5.66, "orbital_gap_eV": 5.35, "zero_point_energy_kJ_per_mol": 778.1, "entropy_at_298_K_J_per_mol_K": 609, "strongest_harmonic_infrared_bands_[cm⁻¹,km/mol]": [[539, 187], [982, 375], [1288, 159], [2959, 647], [2991, 325]], "atoms_Å": "Zr 0.000 0.000 0.000; C 2.070 -2.323 -0.624; N 1.797 -0.977 -0.170; H 1.147 -2.792 -0.978; H 2.467 -2.969 0.168; H 2.780 -2.349 -1.460; H 2.640 -0.534 0.173; C -1.946 -2.189 -0.767; N -1.505 -1.364 0.330; C -2.243 -1.624 1.536; H -1.797 -3.260 -0.565; H -1.394 -1.950 -1.683; H -3.014 -2.045 -0.988; H -3.321 -1.440 1.405; H -2.134 -2.668 1.868; H -1.899 -0.981 2.349; C 0.452 0.826 2.806; N 0.104 1.368 1.516; C -0.107 2.789 1.546; H 1.371 1.275 3.209; H -0.344 0.981 3.550; H 0.628 -0.255 2.743; H -0.369 3.158 0.552; H 0.792 3.330 1.876; H -0.920 3.067 2.233; C 0.421 1.128 -2.957; N -0.372 0.958 -1.770; C -1.698 1.511 -1.907; H -0.045 0.651 -3.833; H 0.558 2.190 -3.208; H 1.409 0.685 -2.820; H -1.676 2.596 -2.083; H -2.253 1.055 -2.741; H -2.289 1.342 -0.999"}}, {"species": "ZrH(NMe2)3", "name": "tris(dimethylamido)hydridozirconium", "formula": "C6H19N3Zr", "spin": "singlet", "starts_relaxed": {"by the learned potential": 32, "by DFT, until clearly higher": 1}, "in_PBE0-D3(BJ)": {"bonds_to_the_centre": [{"ligand": "H", "count": 1, "distances_Å": {"Zr–H": 1.895}, "bond_order": 0.79, "relaxed_force_constant_N_per_m": 138, "ligand's_intrinsic_charge_e": -0.39}, {"ligand": "NMe2", "count": 3, "distances_Å": {"Zr–N": 2.027}, "bond_order": 1.02, "relaxed_force_constant_N_per_m": 295, "ligand's_intrinsic_charge_e": -0.29}], "angles_degrees": {"H–Zr–N": [106], "N–Zr–N": [112]}, "centre's_charge_e": {"intrinsic": 1.26, "Bader": 2.29}, "dipole_moment_D": 2.25, "highest_filled_level_eV": -6.14, "orbital_gap_eV": 5.85, "zero_point_energy_kJ_per_mol": 655.4, "entropy_at_298_K_J_per_mol_K": 526, "strongest_harmonic_infrared_bands_[cm⁻¹,km/mol]": [[569, 270], [977, 373], [1570, 390], [2975, 400], [3013, 220]], "atoms_Å": "Zr 0.000 0.000 0.000; H -0.863 1.528 0.715; C 2.307 0.730 -2.099; N 0.935 0.617 -1.690; C 0.005 1.064 -2.700; H 2.513 0.130 -2.997; H 2.577 1.770 -2.335; H 2.974 0.381 -1.309; H 0.076 0.467 -3.621; H -1.031 0.986 -2.342; H 0.164 2.116 -2.969; C 1.421 -1.821 2.222; N 1.306 -0.637 1.416; C 2.342 0.332 1.683; H 1.364 -1.590 3.295; H 2.378 -2.335 2.051; H 0.622 -2.526 1.987; H 2.207 1.232 1.068; H 3.345 -0.063 1.465; H 2.333 0.666 2.729; C -1.991 -1.968 -1.564; N -1.457 -1.359 -0.378; C -2.120 -1.797 0.829; H -3.058 -1.741 -1.695; H -1.894 -3.063 -1.536; H -1.461 -1.614 -2.451; H -1.702 -1.291 1.711; H -3.193 -1.565 0.816; H -2.011 -2.878 0.992"}}, {"species": "HN=CH2", "name": "methanimine", "formula": "CH3N", "smiles": "C=N", "spin": "singlet"}], "run_times": ["search over shapes, conformers and spins, with the learned potential OrbMol-v2, 3 runs (5 to 34 atoms): 16 to 424 s each on 4 vCPUs (AMD EPYC).", "PBE0-D3(BJ) relaxations and vibrations, in the DFT code, 2 runs (29 to 34 atoms): 137 to 720 s each on 16 vCPUs (AMD EPYC).", "single points in four functionals, with PBE0's charges and bond orders, in the DFT code, 3 runs (29 to 34 atoms): 167 to 281 s each on 16 vCPUs (AMD EPYC).", "PBE0-D3(BJ) relaxations and vibrations, in the DFT code (5 atoms): 31 s on 4 vCPUs (AMD EPYC).", "single points in four functionals, with PBE0's charges and bond orders, in the DFT code (5 atoms): 21 s on 4 vCPUs (AMD EPYC).", "PBE0 single points without and with spin–orbit coupling, in the DFT code, 2 runs (34 atoms): 35 to 36 s each on 16 vCPUs (AMD EPYC).", "CCSD(T) in a triple-zeta basis, and MP2 in a quadruple-zeta one, in the DFT code, 3 runs (29 to 34 atoms): 46 to 68 s each on one H200.", "PBE0 single points without and with spin–orbit coupling, in the DFT code (29 atoms): 17 s on 8 vCPUs (AMD EPYC).", "PBE0 single points without and with spin–orbit coupling, in the DFT code (5 atoms): 6 s on 4 vCPUs (AMD EPYC).", "CCSD(T) in a triple-zeta basis, and MP2 in a quadruple-zeta one, in the DFT code (5 atoms): 10 s on 4 vCPUs (AMD EPYC).", "search for the saddle point, with the learned potential OrbMol-v2 (34 atoms): 2,074 s on 4 vCPUs (AMD EPYC).", "PBE0-D3(BJ) saddle search and vibrations, in the DFT code (34 atoms): 1,612 s on 16 vCPUs (AMD EPYC)."]}